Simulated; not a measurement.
{"formula": "Na6IF12", "space_group": "R-3", "property": "relaxed structure and formation energy", "method": {"name": "r²SCAN", "program": "dft", "known_error": "On oxides and halides in our tests, it missed measured formation enthalpies by 0.07 eV per atom and volumes by 1% on average. Its competing phases and elements may have used any of our builds. Put on one zero, their energies agreed within 0.13 meV per atom in nine of ten, but about one magnetic run in fifty ended in another state."}, "notes": ["The values with spin–orbit coupling rest on a further run, with no atom moved and the spins started along c. All the others leave it out.", "The hull is built from a list of measured and predicted phases of these elements, in the same method. Most of those were relaxed by a learned potential and then loosely by DFT, which in a few left the potential's cell as it was.", "The states at the Fermi level are averaged over about 0.1 eV.", "A label such as F1 counts that element's sites, in the structure's order.", "The formation energy is relative to bcc Na, solid I₂ and F₂ molecules.", "Our list of phases has no other structure of this formula, so none was compared.", "Without a U, r²SCAN can turn an insulating oxide or halide with moments into a metal.", "r²SCAN can give a metal moments that are too large, or that the real one lacks, and can choose the wrong order."], "caution": "Some of these results are doubtful; see the notes after them.", "structure": {"cell": {"a": 9.977, "c": 9.764}, "sites": [["Na", "18f", 0.0013, 0.2233, 0.6155], ["I", "3a", 0, 0, 0], ["F", "18f", -0.001, 0.2202, 0.3872], ["F", "18f", 0.0033, 0.1589, 0.8851]], "relaxed_in": "r²SCAN", "before_relaxation": {"source": "a calculated one from the Alexandria database", "space_group": "R-3", "cell": {"a": 10.246, "c": 9.759}, "sites": [["Na", "18f", 0.0174, 0.2322, 0.6293], ["I", "3a", 0, 0, 0], ["F", "18f", 0.0155, 0.2228, 0.3944], ["F", "18f", 0.0242, 0.1728, 0.8835]]}}, "values": {"formation_energy_eV_per_atom": -2.323, "energy_above_hull_meV_per_atom": 108, "cohesive_energy_eV_per_atom": 3.28, "band_gap_eV": 0.0, "states_at_fermi_level_per_eV_per_atom": 0.28, "unenhanced_sommerfeld_coefficient_mJ_per_K2_per_mol_of_atoms": 0.65, "density_g_per_cm3": 2.92, "volume_Å3_per_atom": 14.77, "magnetic_order": "ferromagnetic", "kind_of_order_is_decided_in_this_method": false, "net_moment_μB_per_formula_unit": 1.0, "formation_energy_with_spin_orbit_eV_per_atom": -2.318, "band_gap_with_spin_orbit_eV": 0.0, "states_at_fermi_level_with_spin_orbit_per_eV_per_atom": 0.27, "dimensions_of_bonding": 3, "is_polar": false, "nearest_neighbours_Å": {"I–F": 1.93, "Na–F": 2.19}, "neighbours": {"Na": "6 F (4 at 2.19 to 2.23 and 2 at 2.58 to 2.71 Å)", "I": "6 F at 1.93 Å [IF₆ octahedron]", "F1": "4 Na (2 at 2.19 and 2 at 2.23 Å)", "F2": "1 I at 1.93 Å and 2 Na at 2.58 and 2.71 Å"}, "shortest_distances_of_other_pairs_Å": {"Na–Na": 3.12}, "lowest_mixture_of_other_formulas": [{"formula": "NaF", "space_group": "Fm-3m", "share_of_atoms": 0.632, "formation_energy_eV_per_atom": -2.951, "structure_is_from": "the Materials Project"}, {"formula": "IF7", "space_group": "Aea2", "share_of_atoms": 0.21, "formation_energy_eV_per_atom": -1.428, "structure_is_from": "the Materials Project"}, {"formula": "IF5", "space_group": "C2/c", "share_of_atoms": 0.158, "formation_energy_eV_per_atom": -1.686, "structure_is_from": "the Materials Project"}], "energy_above_that_mixture_meV_per_atom": 108}, "notes_on_the_results": {"notes": ["DFT reaches this structure both by itself and after a learned potential has taken the relaxation's first steps. No distortion of lower symmetry was looked for, except any that an order of spins or orbitals brings, so the crystal may be unstable against one.", "Through its 6 F, Na shares edges with 5 Na, and corners with 4 Na (Na–F–Na 121 to 139°) and 2 I. Through its 6 F, I shares corners with 12 Na.", "The magnetic order is undecided, since a rougher run with opposed spins, which are slight within the atomic spheres, ended near or below parallel spins and wasn't followed up.", "Any gap is under 0.05 eV. Its Fermi level lies about 0.1 eV below a gap of about 4.3 eV, with 1 hole between them for every 19 atoms."]}, "run_times": {"relaxation_and_ground_state": ["The learned potential PET-MAD, first guess at the structure, which DFT may not use (19 atoms): 10 s on 4 vCPUs (AMD EPYC).", "r²SCAN single point, 3 runs (19 atoms): from 20 s (5×5×5 k-mesh, light settings) to 29 s (54 k-points, spin-polarised) on 4 vCPUs (Intel Xeon), summing to 78 s.", "r²SCAN single point, 10 runs: from 9 s to 59 s (both of those: 19 atoms, 5×5×5 k-mesh, spin-polarised, light settings) on 16 vCPUs (Intel Xeon), summing to 3.8 min.", "r²SCAN relaxation, 3 runs (19 atoms): from 22 s (54 k-points, spin-polarised, 7 steps) to 67 s (160 k-points, spin-polarised, 9 steps) on 16 vCPUs (Intel Xeon), summing to 1.9 min.", "r²SCAN single point with band energies, 2 runs (19 atoms, 320 k-points, spin-polarised): 12 s (bands at 33 k-points) and 35 s (bands at 156 k-points) on 16 vCPUs.", "r²SCAN single point with density of states (19 atoms, 81 k-points, 648-point k-mesh for the density of states, spin-polarised): 27 s on 16 vCPUs (Intel Xeon).", "r²SCAN+SOC single point with density of states (19 atoms, 81 k-points, 648-point k-mesh for the density of states): 5.2 min on 16 vCPUs (Intel Xeon).", "Together these used 3.3 vCPU-hours."]}}